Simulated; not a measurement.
{"material": "amorphous SiO₂/largely crystalline HfO₂ with an oxide layer of 50% Gd and 50% Ti", "family": "dipole layers between amorphous silica and largely crystalline hafnia", "design": {"dopant": "Gd", "codopant": "Ti", "share": 50}, "added_cations_1e14_per_cm2": {"Gd": 3.63, "Ti": 3.63}, "method": "Learned potentials made this structure. NEP89 quenched the two films, and PET-MAD relaxed them, and then, with every mass set to 25 u, melted the middle of the stack at 5000 K, held it at 3200 K for 4.5 ps, cooled it to 1400 K in 9 ps and then to 100 K, and relaxed it. r²SCAN in VASP at 420 eV (PAW, Γ point, dipole correction) then relaxed it for up to 12 steps, towards 0.12 eV/Å. Atoms tagged 0 stayed where the potentials put them, and those tagged 2 moved as one body. A threshold shift is the vacuum step of a blank, which is the same stack with a layer of HfO₂, less this stack's. The learned potential is poor for open 4f shells, so it melted Y in place of Gd, and only the DFT relaxation tells the two apart. There Gd is trivalent, with its 4f electrons held in the core, so their levels are left out of the gap. Our DFT code has no PAW file of Eu, Gd or Yb with 4f in the core, so VASP calculated these cells. The undoped ones are our DFT code's.", "check_against_measurements": "This method missed its check: for six elements, differences between mean shifts were 0.32 V off, where 0.25 was allowed and predicting no change gives 0.44. That supports a large change's direction, and not its size. The other quantities are unchecked. Measured with Gd alone, in other stacks: about −0.35 V from a cap of unknown dose, though +0.11 V without the gate's silicon overlayer (Caraveo-Frescas et al., Applied Physics Letters, 2012). Measured with Ti alone, in other stacks: about +0.25 V for 1 nm of its oxide (Maeng et al., Applied Physics Letters 96, 082905, 2010).", "limits": "There is no silicon channel, gate metal or fixed charge, and the layer was put at the interface by hand. The potentials have no explicit long-range electrostatics. PET-MAD's energies favour large dipoles more than r²SCAN's do, so it probably exaggerates differences between layers. The slab's free faces can set its gap. The melt's height is fixed by an assumed volume for each oxide, which the added thickness mostly repeats.", "note": "This is one small glass. Its step scatters from glass to glass by 0.6 to 1.2 V, depending on the layer, so only the mean of many is a prediction. A state's shares are of its weight inside VASP's PAW spheres, and another division would give other shares.", "zero_of_the_shifts": "The blank only adds HfO₂ to HfO₂, which should shift nothing, yet its vacuum step lies 0.26 ± 0.05 V from that of the stack with no layer, for an unknown cause. So the zero of these shifts is unsure by about that much, and those from the blank were mostly more negative than the measured ones.", "threshold_shift_of_all_cells_V": {"mean": -0.309, "standard_error": 0.072, "cells": 126, "mean_from_the_stack_with_no_layer": -0.04}, "r2SCAN": {"vacuum_step_hafnia_less_silica_eV": -2.135, "slab_gap_eV": 3.033, "highest_filled_state_shares": {"O": 0.91, "Si": 0.0, "Hf": 0.04, "Ti": 0.03, "Gd": 0.02}, "lowest_empty_state_shares": {"O": 0.09, "Si": 0.0, "Hf": 0.07, "Ti": 0.84, "Gd": 0.0}, "threshold_shift_V": 1.401, "largest_force_left_eV_per_angstrom": 0.147, "dopants": {"Gd": {"effective_coordination_number": 5.67, "oxygen_bond_angstrom": 2.31, "share_of_its_oxygens_on_Si": 0.3, "share_of_its_oxygens_on_Hf": 0.75}, "Ti": {"effective_coordination_number": 4.75, "oxygen_bond_angstrom": 1.893, "share_of_its_oxygens_on_Si": 0.42, "share_of_its_oxygens_on_Hf": 0.53}}, "Si_O_Si_bridges": 40, "oxygens_on_one_Si": 16, "O_O_bonds": 0}, "structure_from_the_learned_potentials": {"cell_angstrom": [10.5, 10.5, 29.0], "elements": "O O Si O O O O O O O Si O O O Si Si O O Si Si O O Si Si O O Si O Si Si O Si Si Si Si Si O Si Si O Si O Si O O O O O Si O O O O O O Si O O O O O O O Si O O Si O O O O O O Hf Hf Hf O O O Hf O O O O O Hf O O O Hf Hf Hf O O O Hf O O O O O Hf O O O O O O O Hf O O O O Hf O Hf O O Hf Hf O O O Hf O O O O O Hf O Hf Hf Hf Hf O Hf O O O Hf O Hf Ti O Gd O O O O O O Ti O Gd Ti O O O O Gd O O Gd Ti", "tags": "1010001011010010111101101000001110001111111110101111000010000010000101112211222121112211111212222121121221212212111112122111222222211112111222211111111111111111111111", "positions_angstrom": [[4.889, 4.587, 12.586], [10.096, 2.97, 6.063], [1.056, 9.675, 11.137], [10.276, 7.886, 8.186], [8.275, 9.634, 7.543], [0.673, 5.413, 7.305], [8.387, 4.804, 10.374], [6.567, 9.819, 5.398], [1.208, 6.301, 9.736], [1.656, 0.527, 11.786], [7.968, 6.648, 6.412], [1.019, 5.665, 14.938], [10.433, 0.871, 7.608], [6.603, 4.826, 8.404], [1.951, 6.491, 13.844], [10.237, 1.318, 6.053], [7.092, 8.867, 18.278], [1.88, 3.851, 20.117], [6.961, 2.945, 16.335], [1.561, 5.164, 10.835], [8.426, 7.992, 5.556], [3.836, 2.091, 11.124], [5.404, 6.11, 12.259], [3.906, 7.888, 7.962], [4.314, 7.228, 11.86], [9.047, 0.356, 5.428], [1.273, 0.52, 8.438], [5.052, 3.951, 6.582], [8.095, 9.594, 5.93], [8.754, 8.41, 8.495], [6.256, 6.055, 10.874], [3.74, 8.479, 11.053], [3.177, 2.692, 9.748], [2.573, 0.771, 5.899], [4.541, 2.48, 7.033], [5.128, 10.182, 6.063], [2.134, 8.48, 11.22], [8.447, 1.663, 12.141], [8.597, 9.17, 11.604], [7.999, 0.169, 11.728], [6.824, 4.824, 9.995], [4.223, 9.814, 11.872], [9.399, 1.784, 15.019], [2.779, 4.234, 10.176], [1.714, 5.844, 12.312], [2.347, 10.496, 7.334], [4.244, 2.232, 18.35], [4.578, 6.407, 7.813], [9.511, 3.686, 10.1], [0.334, 4.122, 10.897], [7.929, 8.288, 12.762], [9.098, 2.276, 10.775], [7.896, 7.128, 7.981], [5.435, 1.147, 6.745], [3.135, 2.264, 6.237], [9.962, 4.317, 7.025], [8.437, 8.68, 10.049], [4.354, 2.448, 8.64], [2.32, 7.533, 7.723], [6.473, 6.124, 6.055], [8.878, 5.3, 6.302], [1.109, 0.936, 5.218], [4.125, 8.464, 9.475], [0.96, 6.769, 8.198], [9.624, 3.639, 8.472], [4.681, 8.892, 6.948], [5.628, 5.337, 7.206], [1.891, 1.849, 9.192], [3.78, 10.468, 5.139], [10.208, 9.221, 11.869], [10.363, 2.984, 15.539], [0.834, 9.968, 9.555], [5.726, 5.61, 21.85], [6.98, 2.108, 23.432], [8.553, 3.977, 18.516], [5.792, 2.08, 19.666], [8.449, 5.612, 22.037], [5.726, 2.108, 21.85], [5.688, 0.359, 23.806], [3.515, 7.087, 18.396], [5.687, 7.364, 23.806], [1.662, 0.25, 19.523], [6.962, 0.442, 19.769], [4.3, 0.495, 16.404], [0.434, 3.86, 23.798], [9.565, 7.36, 22.325], [1.622, 8.077, 14.228], [9.899, 7.274, 20.216], [7.062, 3.704, 19.895], [3.164, 0.338, 18.134], [3.891, 2.036, 15.276], [6.982, 9.106, 23.432], [3.714, 7.274, 16.52], [3.201, 2.111, 22.046], [5.729, 9.105, 21.848], [9.563, 3.86, 22.324], [0.434, 0.359, 23.799], [4.92, 7.276, 20.082], [8.45, 9.109, 22.038], [4.522, 3.852, 20.241], [2.876, 3.682, 15.82], [4.313, 7.363, 22.336], [9.751, 0.272, 20.13], [8.13, 7.358, 23.855], [2.875, 3.86, 23.858], [1.82, 2.506, 18.04], [5.687, 3.862, 23.807], [7.62, 5.995, 18.851], [8.128, 3.86, 23.85], [1.725, 9.109, 23.432], [9.844, 3.99, 20.206], [0.433, 7.36, 23.799], [9.682, 0.437, 15.884], [7.818, 2.056, 15.323], [5.942, 5.421, 19.784], [4.469, 0.416, 20.178], [0.602, 2.082, 19.678], [0.476, 5.604, 21.842], [10.149, 5.199, 17.888], [1.727, 5.608, 23.43], [6.982, 5.61, 23.431], [1.82, 7.492, 19.452], [4.675, 5.319, 18.202], [6.962, 2.143, 17.79], [9.564, 0.361, 22.326], [3.198, 9.112, 22.046], [2.874, 0.36, 23.861], [3.199, 5.612, 22.044], [0.473, 2.108, 21.844], [8.13, 0.358, 23.853], [4.314, 0.361, 22.337], [2.164, 5.324, 18.089], [8.035, 7.394, 17.389], [0.405, 9.023, 19.675], [5.728, 9.308, 19.736], [4.315, 3.862, 22.335], [2.023, 9.705, 16.88], [1.042, 4.326, 16.339], [3.51, 6.325, 14.167], [0.475, 9.105, 21.844], [8.446, 2.109, 22.038], [1.727, 2.109, 23.43], [2.873, 7.36, 23.859], [0.659, 5.626, 19.67], [7.096, 7.902, 14.417], [9.607, 2.241, 18.342], [3.624, 9.042, 15.206], [2.777, 0.524, 14.256], [8.744, 8.032, 15.572], [4.605, 1.934, 13.426], [6.083, 3.458, 10.427], [5.8, 9.023, 14.628], [6.571, 6.908, 16.202], [5.471, 2.968, 12.05], [9.498, 1.608, 13.401], [8.504, 0.324, 18.16], [3.319, 0.754, 12.49], [5.508, 3.288, 15.73], [4.169, 9.093, 18.47], [7.728, 4.314, 16.7], [6.195, 6.396, 13.658], [0.22, 9.064, 15.742], [7.151, 2.507, 12.61], [9.822, 8.885, 17.948], [4.901, 5.584, 15.573], [3.141, 3.763, 18.772]]}, "structure_after_r2SCAN": {"cell_angstrom": [10.5, 10.5, 29.0], "elements": "O O Si O O O O O O O Si O O O Si Si O O Si Si O O Si Si O O Si O Si Si O Si Si Si Si Si O Si Si O Si O Si O O O O O Si O O O O O O Si O O O O O O O Si O O Si O O O O O O Hf Hf Hf O O O Hf O O O O O Hf O O O Hf Hf Hf O O O Hf O O O O O Hf O O O O O O O Hf O O O O Hf O Hf O O Hf Hf O O O Hf O O O O O Hf O Hf Hf Hf Hf O Hf O O O Hf O Hf Ti O Gd O O O O O O Ti O Gd Ti O O O O Gd O O Gd Ti", "tags": "1010001011010010111101101000001110001111111110101111000010000010000101112211222121112211111212222121121221212212111112122111222222211112111222211111111111111111111111", "positions_angstrom": [[4.967, 4.33, 12.535], [10.096, 2.97, 6.063], [1.074, 9.586, 11.087], [10.276, 7.886, 8.186], [8.275, 9.634, 7.543], [0.673, 5.413, 7.305], [8.374, 4.68, 10.42], [6.567, 9.819, 5.398], [1.202, 6.211, 9.709], [1.698, 0.401, 11.781], [7.968, 6.648, 6.412], [1.179, 5.486, 14.866], [10.433, 0.871, 7.608], [6.603, 4.826, 8.404], [2.141, 6.212, 13.719], [10.237, 1.318, 6.053], [7.391, 8.301, 18.154], [2.051, 3.394, 19.836], [7.184, 2.518, 16.122], [1.564, 5.037, 10.758], [8.426, 7.992, 5.556], [3.87, 1.919, 11.099], [5.337, 5.907, 12.231], [3.906, 7.888, 7.962], [4.239, 7.019, 11.798], [9.047, 0.356, 5.428], [1.273, 0.52, 8.438], [5.052, 3.951, 6.582], [8.095, 9.594, 5.93], [8.754, 8.41, 8.495], [6.191, 5.895, 10.848], [3.736, 8.332, 11.037], [3.203, 2.608, 9.763], [2.573, 0.771, 5.899], [4.541, 2.48, 7.033], [5.128, 10.182, 6.063], [2.129, 8.371, 11.121], [8.512, 1.525, 12.062], [8.633, 9.054, 11.594], [7.985, 0.027, 11.766], [6.823, 4.699, 9.981], [4.252, 9.58, 11.977], [9.671, 1.472, 14.822], [2.822, 4.145, 10.173], [1.747, 5.659, 12.237], [2.347, 10.496, 7.334], [4.452, 1.798, 18.076], [4.578, 6.407, 7.813], [9.504, 3.583, 10.082], [0.348, 3.988, 10.85], [8.049, 8.052, 12.689], [9.1, 2.126, 10.668], [7.896, 7.128, 7.981], [5.435, 1.147, 6.745], [3.135, 2.264, 6.237], [9.962, 4.317, 7.025], [8.436, 8.641, 10.04], [4.354, 2.448, 8.64], [2.32, 7.533, 7.723], [6.473, 6.124, 6.055], [8.878, 5.3, 6.302], [1.109, 0.936, 5.218], [4.164, 8.443, 9.48], [0.96, 6.769, 8.198], [9.624, 3.639, 8.472], [4.681, 8.892, 6.948], [5.628, 5.337, 7.206], [1.89, 1.816, 9.218], [3.78, 10.468, 5.139], [10.24, 9.145, 11.854], [10.569, 2.711, 15.357], [0.825, 9.941, 9.531], [5.925, 5.133, 21.57], [7.18, 1.631, 23.152], [8.718, 3.527, 18.318], [5.985, 1.62, 19.403], [8.648, 5.135, 21.757], [5.926, 1.632, 21.57], [5.888, -0.118, 23.526], [3.699, 6.669, 18.152], [5.886, 6.888, 23.526], [1.871, -0.187, 19.349], [7.138, -0.016, 19.46], [4.488, 0.081, 16.258], [0.633, 3.384, 23.518], [9.764, 6.883, 22.045], [1.948, 7.816, 14.021], [10.088, 6.83, 19.946], [7.227, 3.24, 19.674], [3.394, -0.137, 17.992], [4.024, 1.704, 15.265], [7.182, 8.63, 23.152], [3.961, 6.889, 16.295], [3.4, 1.634, 21.766], [5.928, 8.628, 21.568], [9.762, 3.383, 22.044], [0.634, -0.117, 23.519], [5.091, 6.796, 19.834], [8.65, 8.632, 21.758], [4.697, 3.387, 19.969], [3.073, 3.402, 15.806], [4.512, 6.886, 22.056], [9.94, -0.195, 19.856], [8.329, 6.881, 23.575], [3.074, 3.383, 23.578], [2.026, 1.984, 17.812], [5.886, 3.386, 23.527], [7.782, 5.49, 18.648], [8.327, 3.383, 23.57], [1.925, 8.632, 23.152], [10.036, 3.545, 19.94], [0.632, 6.883, 23.519], [10.062, 0.102, 15.59], [8.076, 1.558, 15.21], [6.095, 4.952, 19.52], [4.674, -0.048, 19.914], [0.792, 1.624, 19.41], [0.676, 5.127, 21.562], [10.264, 4.878, 17.665], [1.926, 5.131, 23.15], [7.181, 5.133, 23.151], [2.027, 7.06, 19.254], [4.829, 4.886, 17.942], [7.146, 1.752, 17.589], [9.763, -0.116, 22.046], [3.398, 8.636, 21.766], [3.074, -0.116, 23.581], [3.398, 5.135, 21.764], [0.673, 1.631, 21.564], [8.329, -0.118, 23.573], [4.514, -0.116, 22.057], [2.298, 4.941, 17.885], [8.381, 6.874, 17.227], [0.637, 8.594, 19.412], [5.978, 8.818, 19.48], [4.514, 3.386, 22.055], [2.259, 9.193, 16.812], [1.206, 4.07, 16.165], [3.677, 5.88, 13.992], [0.675, 8.628, 21.564], [8.646, 1.632, 21.758], [1.927, 1.633, 23.15], [3.072, 6.883, 23.579], [0.841, 5.216, 19.433], [7.32, 7.586, 14.355], [9.79, 1.802, 18.104], [3.922, 8.727, 15.022], [2.823, 0.318, 14.268], [8.99, 7.655, 15.429], [4.692, 1.68, 13.403], [6.146, 3.278, 10.365], [6.124, 8.793, 14.682], [6.886, 6.464, 16.057], [5.553, 2.731, 11.98], [9.685, 1.465, 13.201], [8.685, -0.146, 17.837], [3.356, 0.58, 12.496], [5.725, 2.859, 15.552], [4.436, 8.628, 18.236], [7.97, 3.879, 16.465], [6.238, 6.214, 13.553], [0.496, 8.678, 15.506], [7.254, 2.391, 12.599], [10.071, 8.432, 17.709], [5.151, 5.17, 15.402], [3.322, 3.31, 18.481]]}, "run_times": ["melt and quench of 2 cells with the learned potential PET-MAD, 64 runs (166 atoms): 3,699 to 5,642 s each on 4 vCPUs (AMD EPYC).", "r²SCAN relaxation in VASP, 128 runs (166 atoms): 1,316 to 18,866 s each on 16 vCPUs (AMD EPYC, Intel Xeon).", "HSE06 single point in VASP, 4 runs (166 atoms): 1,279 to 2,992 s each on 16 vCPUs (AMD EPYC, Intel Xeon)."]}